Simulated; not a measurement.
{"formula": "Ag3O4", "space_group": "P2_1/c", "property": "magnetic ground state among collinear orders", "method": {"name": "r²SCAN", "program": "dft", "known_error": "On oxides and halides that come out as metals without a U in our tests, it told rightly whether a magnet has a net moment or is an antiferromagnet in 25 of 44, and gave moments to 32 of 38 that have no magnetic order. Its competing phases and elements may have used one too. Put on one zero, their energies agreed within 0.13 meV per atom in nine of ten, but about one magnetic run in fifty ended in another state."}, "notes": ["The moments are spins alone, and a site's is that within a sphere whose radius is about 0.4 of its atom's shortest bond.", "A label such as Ag1 counts that element's sites, in the structure's order.", "The polarisation is averaged over about 0.1 eV.", "Without a U, r²SCAN can turn an insulating oxide or halide with moments into a metal.", "r²SCAN can give a metal moments that are too large, or that the real one lacks, and can choose the wrong order."], "caution": "Some of these results are doubtful; see the notes after them.", "values": {"magnetic_order": "ferromagnetic", "kind_of_order_is_decided_in_this_method": false, "net_moment_μB_per_formula_unit": 0.63, "magnetisation_T": 0.081, "site_moments_μB": {"Ag1": 0.03, "Ag2": 0.12, "O1": 0.06, "O2": 0.11}, "spin_polarisation_at_fermi_level_percent": 19, "list_of_orders": [{"order": "parallel spins", "energy_meV_per_magnetic_atom": 0}, {"order": "no moments", "energy_meV_per_magnetic_atom": 5.2}]}, "structure": {"cell": {"a": 3.629, "b": 9.211, "c": 5.679, "beta": 105.58}, "sites": [["Ag", "2a", 0, 0, 0], ["Ag", "4e", 0.2857, 0.1411, 0.5489], ["O", "4e", 0.0472, 0.19, 0.8291], ["O", "4e", 0.476, 0.0466, 0.2732]], "relaxed_in": "r²SCAN", "starting_structure": "a measured one from the Crystallography Open Database"}, "ground_state": {"method": "r²SCAN", "program": "dft", "energy_above_hull_meV_per_atom": 45}, "notes_on_the_results": {"notes": ["By their coarse meshes of k-points, the list's energies can be several meV off.", "The magnetic order is undecided, since the lowest states are too close to rank with confidence. One of them has no moments, and the values are for another.", "This is the lowest state found from eight collinear starts. The list's distances and energies, per magnetic atom, are from rougher runs with fewer k-points, on the structure relaxed from parallel spins. With the two compared states relaxed and with the full k-points, the best other state lies 3.0 meV per magnetic atom higher. The atoms that count as magnetic here are 2/3 of the Ag."]}}